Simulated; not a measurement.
{"formula": "Cs4OCl2", "space_group": "C2/m", "property": "refractive index and optical absorption", "method": {"name": "r²SCAN+rVV10 by independent particles, moved to HSE06's gap, without excitons, local fields, phonons or spin–orbit coupling", "program": "dft", "known_error": "In our tests on 54 crystals with direct gaps over 1.2 eV, it missed the refractive index measured below the gap by 3% on average, while Abbe numbers were about a quarter too high, and absorption near the edge was often only half the measured."}, "notes": ["The onsets share the error of HSE06's gap. In our tests on 150 semiconductors to which it gave 1 to 4 eV, HSE06 missed the measured gap by 0.3 eV on average, and was up to about 1 eV too narrow in ionic ones.", "The remaining notes are on the crystal's structure and ground state.", "The gap in r²SCAN+rVV10 is typically 20 to 30% too narrow, by our tests."], "values": {"refractive_index_at_long_wavelengths": 1.72, "electronic_permittivity": 2.97, "refractive_index_at_589_nm": 1.76, "refractive_index_at_589_nm_by_polarisation": {"at 46° from a": 1.75, "along b": 1.76, "at 22° from c": 1.76}, "birefringence_at_long_wavelengths": 0.016, "birefringence_at_589_nm": 0.017, "abbe_number": 28, "onset_of_direct_absorption_at_1_per_μm_eV": 3.95, "onset_above_band_gap_eV": 1.05, "onset_of_direct_absorption_at_10_per_μm_eV": 4.57, "direct_absorption_at_589_nm_per_μm": 0, "efficiency_of_an_ideal_solar_cell_0.5_μm_thick_by_direct_absorption_percent": 0.8}, "structure": {"cell": {"a": 13.269, "b": 4.405, "c": 9.092, "beta": 114.3}, "sites": [["Cs", "4i", 0.0601, 0, 0.3374], ["Cs", "4i", 0.349, 0, 0.9495], ["O", "2a", 0, 0, 0], ["Cl", "4i", 0.3411, 0, 0.3342]], "relaxed_in": "r²SCAN+rVV10", "starting_structure": "a calculated one from the Alexandria database"}, "ground_state": {"method": "r²SCAN+rVV10", "program": "dft", "energy_above_hull_meV_per_atom": 29, "magnetic_order": "none"}, "notes_on_the_results": {"notes": ["Every transition is moved up by 0.89 eV, which makes the least direct gap 3.13 eV, as in HSE06. The band gap in HSE06 is 2.89 eV, and without phonons nothing is absorbed between the two.", "The transition across r²SCAN+rVV10's least direct gap, at Γ, is weak: its Kane energy 2|p|²/m is 0.05 eV, as a mean over polarisations. No transition at that point up to 3.0 eV higher has a mean Kane energy of 1 eV.", "Direct absorption that is under 1 per μm, but can still matter in a thick piece, begins at the least direct gap of 3.13 eV.", "The polarisations' onsets lie close together: their spread, from where one reaches 1 per μm to where all do, is 0.05 eV.", "Up to 10 eV, the mean ε₂, smoothed by 0.1 eV, has peaks of 0.91 at 4.7 eV, 1.2 at 5.7 eV, 2.6 at 8.3 eV and 2.4 at 9.0 eV.", "Sunlight (AM1.5G) offers 2.5 mA/cm² above the band gap of 2.89 eV, of which a film 500 nm thick on a mirror, with no reflection at its front, absorbs 0.3 by direct transitions. With only the radiative loss of a perfect absorber with that gap, a film's efficiency would be 0.8%."]}, "run_times": {"this_property": ["HSE06 single point with band energies (7 atoms, 45 k-points, bands at 5 k-points): 17 s on 16 vCPUs (Intel Xeon).", "r²SCAN+rVV10 single point with independent-particle optics (7 atoms, 81 k-points, 70 bands, k·p interpolation between the k-points): 56 s on 4 vCPUs (Intel Xeon).", "r²SCAN+rVV10 single point with independent-particle optics (7 atoms, 81 k-points, 1 k-point for the optics, 15 empty bands): 35 s on 4 vCPUs (Intel Xeon).", "Together these used 11 vCPU-minutes."]}}